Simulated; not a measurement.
{"formula": "KYbW2O8", "space_group": "C2/c", "property": "relaxed structure and ground state", "method": {"name": "optB88-vdW", "program": "VASP 6.6.1", "in_general": "The crystal is relaxed with density functional theory in VASP, a plane-wave PAW code, using optB88-vdW, a nonlocal van der Waals functional, with spin. DFT starts from a learned potential's guess (PET-MAD or PET-OMat) where that lies near the starting structure, and from the starting structure too where the guess goes far. A few collinear magnetic orders are tried wherever a moment survives, and the relaxation keeps the starting symmetry unless such an order lowers it. All this is at 0 K, for perfectly ordered crystals, without zero-point energy, spin–orbit coupling or a Hubbard U. VASP gives the energies, forces and stresses, and our own optimiser moves the atoms and the cell, with the stress corrected for the finite cutoff.", "caveats": ["The ground state's runs didn't search the filling of the open d or f shell, so a state of lower energy, perhaps with a gap, may have been missed."]}, "notes": ["Yb's 4f electrons are in the valence. Functionals often place such levels poorly, and we haven't tested optB88-vdW on them."], "values": {"volume_Å3_per_atom": 13.14, "density_g_per_cm3": 7.45, "formation_energy_eV_per_atom": -2.673, "band_gap_eV": 0.0, "magnetic_order": "ferromagnetic", "net_spin_moment_μB_per_formula_unit": 1.0, "largest_atomic_spin_moment_μB": 0.84}, "structure": {"cell": {"a": 10.707, "b": 10.34, "c": 7.522, "beta": 130.77}, "sites": [["K", "4e", 0, 0.2029, 0.25], ["Yb", "4e", 0, 0.7726, 0.25], ["W", "8f", 0.1983, 0.4993, 0.7342], ["O", "8f", 0.0219, 0.3909, 0.9679], ["O", "8f", 0.1245, 0.0841, 0.6869], ["O", "8f", 0.1922, 0.4251, 0.4455], ["O", "8f", 0.2211, 0.1589, 0.1241]], "relaxed_in": "optB88-vdW", "starting_structure": "a calculated one from the Materials Project", "before_relaxation": {"space_group": "C2/c", "cell": {"a": 11.215, "b": 10.847, "c": 7.488, "beta": 131.01}, "sites": [["K", "4e", 0, 0.2136, 0.25], ["Yb", "4e", 0, 0.7749, 0.25], ["W", "8f", 0.1947, 0.4967, 0.7015], ["O", "8f", 0.01, 0.3902, 0.961], ["O", "8f", 0.1493, 0.1068, 0.7021], ["O", "8f", 0.1848, 0.4412, 0.4371], ["O", "8f", 0.1944, 0.1422, 0.1247]]}}, "notes_on_the_results": {"notes": ["Relaxed KYbW₂O₈: space group C2/c, 24 atoms in the primitive cell, 13.14 Å³ per atom, 7.45 g/cm³", "Neighbours: K has 12 O at 2.78 to 3.41 Å [2 more O at 3.84 Å]. Yb has 8 O (6 at 2.24 to 2.31 and 2 at 2.74 Å). W has 6 O at 1.80 to 2.26 Å [WO₆ octahedron, uneven bonds, angles 72 to 104°]. O1 has 2 W at 1.98 and 2.11 Å, 1 Yb at 2.26 Å and 1 K at 3.00 Å. O2 has 1 W at 1.80 Å, 1 Yb at 2.24 Å and 2 K at 2.89 and 3.41 Å. O3 has 2 W at 1.81 and 2.26 Å (134° apart) and 2 K at 2.78 and 2.83 Å. O4 has 1 W at 1.83 Å, 2 Yb at 2.31 and 2.74 Å and 1 K at 3.10 Å. The shortest W–W distance is 3.30 Å, Yb–W 3.57 Å, K–W 3.68 Å and K–Yb 3.77 Å.", "DFT ends in this structure both from the starting structure and from a learned potential's guess.", "Formation energy: −2.673 eV per atom, from bcc K (space group Im-3m), fcc Yb (space group Fm-3m), bcc W (space group Im-3m) and O₂ molecules.", "Magnetism: ferromagnetic, with a net moment of 1.00 μB per formula unit (μ₀M = 0.074 T). The moments within atomic spheres, whose radii are about 0.4 of each atom's shortest bond and so grow with it, are Yb 0.84, O1 0.03 μB.", "This is the lowest state found from seven collinear starts. On the structure relaxed from parallel spins, rougher runs with fewer k-points give the states these energies in meV per Yb, by the share of Yb–Yb pairs that are opposed: all at 4.08 Å and all at 6.04 Å, −6.2; parallel, 0; none at 4.08 Å and all at 6.04 Å, +6.6; all at 4.08 Å and none at 6.04 Å, +9.5. With each relaxed and with the full k-points, the best other state lies 5.6 meV per Yb higher. The list leaves out further states, from +6.1 up.", "Band gap (optB88-vdW): none, or under 0.05 eV. Its Fermi level lies about 0.1 eV below a gap of about 3.1 eV, with 2 holes between them for every 24 atoms. The density of states at the Fermi level, averaged over about 0.1 eV, is 0.64 per eV per atom. Its spin polarisation is 100%, in favour of the minority spin. It is a half-metal: the majority spin has a gap of 3.42 eV, with the Fermi level 0.26 eV above the gap's lower edge."]}, "run_times": {"this_calculation": ["The learned potential PET-MAD, first guess at the structure, which DFT may not use (24 atoms): 14 s on 4 vCPUs (AMD EPYC).", "VASP, optB88-vdW single point, 12 runs: from 6.7 min (24 atoms, 16 k-points, spin-polarised, light settings) to 2.1 h (48 atoms, 24 k-points, spin-polarised, light settings) on 32 vCPUs, summing to 12 h.", "The learned potential PET-OMat, finite-difference Hessian to precondition DFT's relaxation, 7 runs (24 atoms): 11 to 16 s each on 4 vCPUs, summing to 95 s.", "VASP, optB88-vdW relaxation, 8 runs (24 atoms, spin-polarised): from 30 min (32 k-points, 4 steps) to 6.2 h (150 k-points, 9 steps) on 32 vCPUs, summing to 23 h.", "VASP, optB88-vdW single point with band energies (24 atoms, 150 k-points, bands at 182 k-points, spin-polarised): 1.8 h on 32 vCPUs (Intel Xeon).", "Together these used 1163 vCPU-hours."]}}